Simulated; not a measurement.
{"formula": "RbBeP", "space_group": "Pnma", "property": "effective masses", "method": {"name": "r²SCAN+rVV10 without spin–orbit coupling or phonons, as the bare bands' conductivity masses, averaged over each edge's carriers at 300 K", "program": "The DFT code and BoltzTraP2 26.3.1", "known_error": "In our tests against HSE06 with spin–orbit coupling, r²SCAN's mean masses were 8% off for the electrons of 12 semiconductors and 13% off for the holes of nine, which were mostly too light."}, "notes": ["A carrier's mass is the harmonic mean over directions.", "The distance to the next band is the least at one k-point, among the states within 0.1 eV of the edge.", "Values are capped at 50 mₑ. A heavier mass is only rough, and the interpolation's noise can make it far too light.", "Coordinates of k are in the reciprocal axes of the conventional cell.", "The remaining notes are on the crystal's structure and ground state.", "The gap in r²SCAN+rVV10 is typically 20 to 30% too narrow, by our tests."], "values": {"electron_mass_mₑ": 1.3, "electron_masses_by_direction_mₑ": {"along b": 0.61, "along a": 2.0, "along c": 4.6}, "electron_density_of_states_mass_mₑ": 3.4, "effective_density_of_conduction_states_at_300_K_per_cm3": 1.6e+20, "conduction_bottom_at": "zone-boundary point k = (0, 0.5, 0.5)", "distance_to_the_next_conduction_band_eV": 0.0, "hole_mass_mₑ": 0.54, "hole_masses_by_direction_mₑ": {"along b": 0.18, "along a": 31, "along c": "over 50"}, "hole_density_of_states_mass_mₑ": 4.8, "effective_density_of_valence_states_at_300_K_per_cm3": 2.6e+20, "valence_top_at": "Γ", "distance_to_the_next_valence_band_eV": 0.0}, "structure": {"cell": {"a": 6.196, "b": 3.727, "c": 12.577}, "sites": [["Rb", "4c", 0.0936, 0.25, 0.1611], ["Be", "4c", 0.0626, 0.25, 0.4654], ["P", "4c", 0.3655, 0.25, 0.8939]], "relaxed_in": "r²SCAN+rVV10", "starting_structure": "a calculated one from the Open Quantum Materials Database"}, "ground_state": {"method": "r²SCAN+rVV10", "program": "dft", "energy_above_hull_meV_per_atom": 0, "magnetic_order": "none"}, "notes_on_the_results": {"notes": ["Two bands meet at the conduction bottom, to within 5 meV.", "Holes, whose edge lies at Γ: 0.18 mₑ along b, 30.9 along a and 9300 along c, with a harmonic mean of 0.54. Their density-of-states mass, with all bands and valleys, is 4.80 mₑ. Two bands meet at the edge, to within 5 meV."]}, "run_times": {"this_property": ["r²SCAN+rVV10 single point with band energies, 6 runs (12 atoms, 30 k-points): from 6 s (bands at 249 k-points) to 15 s (bands at 320 k-points) on 16 vCPUs (AMD EPYC), summing to 58 s.", "r²SCAN+rVV10 single point with band energies (12 atoms, 30 k-points, bands at 2 k-points): 6 s on 4 vCPUs (AMD EPYC).", "BoltzTraP2, band interpolation and Boltzmann transport (12 atoms, 8 bands, 749 irreducible k-points): 26 s on 4 vCPUs (AMD EPYC).", "Together these used 18 vCPU-minutes."]}}